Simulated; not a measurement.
{"formula": "ZnSb", "space_group": "Pbca", "property": "phonon spectrum", "method": {"name": "harmonic phonons by finite displacements in r²SCAN", "program": "The DFT code for the forces and phonopy 4.13 for the interpolation, with our own scripts for the force constants and sums", "known_error": "In our tests of r²SCAN on insulators without moments, the highest optical frequency at Γ, without any longitudinal shift, was typically 1.3% from the measured one (91 crystals) and the entropy at 298 K 1.2% (62), with nine in ten within about 6 and 4%, but one soft polar mode was 30% too low."}, "notes": ["The force constants are from frozen waves at 8 distinct wavevectors, on a superlattice that is at least 12 Å across.", "The LO–TO splitting is from Born charges and ε∞ found by perturbation theory with r²SCAN.", "The optical frequencies at Γ are without the shift of the longitudinal modes.", "The sums over the modes are given whether or not the crystal survives to each temperature, and leave out anharmonicity and thermal expansion.", "An instability between the calculated wavevectors could be missed, as could a weak one to a uniform strain.", "The Debye temperature is that of a Debye spectrum with the same mean frequency, and can lie far from the usual one, which rests on the sound waves.", "The dispersion's lines are in the reciprocal axes of the conventional cell, and run from Γ up to the wave that doubles the primitive cell. A point with * is interpolated, which is least sure for the lowest branches, and can make a real mode imaginary. At ζ = 0 the longitudinal modes have their shift for that direction.", "Wavevectors q are in the reciprocal axes of the conventional cell.", "The values leave out spin–orbit coupling."], "caution": "The crystal's structure or ground state is in some doubt; see the notes after the results.", "structure": {"cell": {"a": 6.218, "b": 7.732, "c": 8.136}, "sites": [["Zn", "8c", 0.0366, 0.1041, 0.1267], ["Sb", "8c", 0.1416, 0.5832, 0.8913]], "relaxed_in": "r²SCAN", "starting_structure": "a measured one from the Crystallography Open Database"}, "values": {"has_imaginary_modes": false, "highest_frequency_cm-1": 202, "optical_frequencies_at_gamma_cm-1": [43, 48, 54, 57, 62, 63, 64, 67, 69, 69, 71, 71, 83, 86, 92, 93, 94, 101, 106, 117, 120, 128, 128, 130, 131, 147, 147, 154, 160, 162, 164, 170, 171, 174, 176, 179, 180, 181, 183, 186, 191, 191, 192, 196, 196], "highest_longitudinal_frequency_at_gamma_cm-1": 202, "frequencies_at_zone_boundary_cm-1": {"q = (0, 1/2, 0)": [33, 33, 41, 41, 48, 48, 52, 52, 64, 64, 69, 69, 77, 77, 78, 78, 84, 84, 96, 96, 101, 101, 113, 113, 134, 134, 137, 137, 151, 151, 154, 154, 163, 163, 172, 172, 176, 176, 176, 176, 187, 187, 189, 189, 192, 192, 195, 195], "q = (0, 0, 1/2)": [37, 37, 42, 42, 57, 57, 61, 61, 65, 65, 68, 68, 76, 76, 76, 76, 88, 88, 92, 92, 97, 97, 111, 111, 130, 130, 134, 134, 146, 146, 161, 161, 167, 167, 170, 170, 174, 174, 176, 176, 185, 185, 191, 191, 194, 194, 194, 194], "q = (1/2, 0, 0)": [49, 49, 49, 49, 56, 56, 58, 58, 58, 58, 68, 68, 75, 75, 78, 78, 91, 91, 93, 93, 97, 97, 116, 116, 123, 123, 139, 139, 151, 151, 158, 158, 161, 161, 169, 169, 173, 173, 176, 176, 186, 186, 188, 188, 194, 194, 196, 196], "q = (1/2, 1/2, 0)": [49, 49, 49, 49, 55, 55, 55, 55, 62, 62, 62, 62, 74, 74, 74, 74, 95, 95, 95, 95, 111, 111, 111, 111, 128, 128, 128, 128, 157, 157, 157, 157, 166, 166, 166, 166, 177, 177, 177, 177, 186, 186, 186, 186, 192, 192, 192, 192], "q = (0, 1/2, 1/2)": [50, 50, 50, 50, 55, 55, 55, 55, 64, 64, 64, 64, 79, 79, 79, 79, 92, 92, 92, 92, 103, 103, 103, 103, 128, 128, 128, 128, 159, 159, 159, 159, 168, 168, 168, 168, 177, 177, 177, 177, 185, 185, 185, 185, 194, 194, 194, 194], "q = (1/2, 0, 1/2)": [53, 53, 53, 53, 55, 55, 55, 55, 65, 65, 65, 65, 74, 74, 74, 74, 90, 90, 90, 90, 109, 109, 109, 109, 129, 129, 129, 129, 156, 156, 156, 156, 167, 167, 167, 167, 173, 173, 173, 173, 188, 188, 188, 188, 195, 195, 195, 195], "q = (1/2, 1/2, 1/2)": [55, 55, 55, 55, 56, 56, 56, 56, 66, 66, 66, 66, 67, 67, 67, 67, 93, 93, 93, 93, 118, 118, 118, 118, 122, 122, 122, 122, 159, 159, 159, 159, 165, 165, 165, 165, 177, 177, 177, 177, 186, 186, 186, 186, 192, 192, 192, 192]}, "dispersion_cm-1": {"(ζ, 0, 0)": {"ζ = 0": [0, 0, 0, 43, 48, 54, 57, 62, 63, 64, 67, 69, 70, 71, 71, 83, 86, 93, 93, 94, 101, 106, 117, 120, 128, 130, 131, 132, 147, 147, 154, 160, 164, 167, 169, 171, 174, 176, 180, 181, 183, 184, 186, 191, 191, 192, 196, 196], "ζ = 1/4*": [28, 30, 46, 49, 54, 55, 55, 59, 64, 64, 66, 66, 69, 72, 73, 82, 84, 88, 91, 92, 104, 111, 118, 118, 120, 130, 132, 137, 149, 152, 157, 157, 163, 165, 169, 169, 175, 176, 176, 177, 185, 186, 187, 190, 194, 194, 195, 195], "ζ = 1/2": [49, 49, 49, 49, 56, 56, 58, 58, 58, 58, 68, 68, 75, 75, 78, 78, 91, 91, 93, 93, 97, 97, 116, 116, 123, 123, 139, 139, 151, 151, 158, 158, 161, 161, 169, 169, 173, 173, 176, 176, 186, 186, 188, 188, 194, 194, 196, 196]}, "(0, ζ, 0)": {"ζ = 0": [0, 0, 0, 43, 50, 54, 57, 62, 63, 64, 68, 69, 69, 71, 71, 83, 86, 93, 93, 94, 101, 106, 119, 120, 128, 128, 130, 131, 147, 147, 154, 160, 162, 164, 169, 171, 174, 176, 179, 180, 181, 183, 186, 191, 192, 196, 196, 202], "ζ = 1/4*": [19, 24, 40, 44, 48, 51, 54, 57, 60, 61, 64, 68, 70, 70, 78, 83, 85, 92, 92, 96, 104, 107, 116, 118, 128, 131, 131, 135, 147, 151, 155, 157, 161, 164, 171, 173, 173, 176, 177, 179, 184, 185, 189, 189, 190, 194, 195, 200], "ζ = 1/2": [33, 33, 41, 41, 48, 48, 52, 52, 64, 64, 69, 69, 77, 77, 78, 78, 84, 84, 96, 96, 101, 101, 113, 113, 134, 134, 137, 137, 151, 151, 154, 154, 163, 163, 172, 172, 176, 176, 176, 176, 187, 187, 189, 189, 192, 192, 195, 195]}, "(0, 0, ζ)": {"ζ = 0": [0, 0, 0, 43, 48, 54, 57, 62, 63, 64, 67, 69, 69, 71, 71, 83, 86, 93, 93, 94, 101, 106, 117, 120, 128, 130, 131, 131, 147, 152, 154, 160, 162, 164, 169, 171, 174, 176, 179, 180, 181, 186, 191, 191, 191, 192, 196, 196], "ζ = 1/4*": [19, 24, 39, 51, 51, 52, 52, 58, 63, 66, 68, 69, 70, 73, 74, 84, 85, 92, 92, 93, 103, 104, 104, 119, 129, 130, 133, 133, 146, 150, 156, 161, 166, 167, 169, 170, 174, 174, 177, 179, 184, 186, 191, 191, 192, 193, 195, 195], "ζ = 1/2": [37, 37, 42, 42, 57, 57, 61, 61, 65, 65, 68, 68, 76, 76, 76, 76, 88, 88, 92, 92, 97, 97, 111, 111, 130, 130, 134, 134, 146, 146, 161, 161, 167, 167, 170, 170, 174, 174, 176, 176, 185, 185, 191, 191, 194, 194, 194, 194]}}, "density_of_states": {"bin_width_cm-1": 20, "percent_of_modes": [0, 2, 15, 16, 10, 7, 8, 7, 17, 17, 0]}, "mean_frequency_cm-1": 121, "mean_frequency_by_element_cm-1": {"Zn": 122, "Sb": 119}, "debye_temperature_of_the_mean_frequency_K": 231, "widest_gap_cm-1": 0, "zero_point_energy_meV_per_atom": 22.4, "vibrational_free_energy_meV_per_atom": {"50 K": 21, "100 K": 15, "200 K": -11, "298 K": -49, "600 K": -209, "1000 K": -482}, "vibrational_entropy_J_per_K_mol_atoms": {"50 K": 6.6, "100 K": 17.3, "200 K": 32.2, "298 K": 41.7, "600 K": 58.8, "1000 K": 71.5}, "isochoric_heat_capacity_J_per_K_mol_atoms": {"50 K": 11.2, "100 K": 19.1, "200 K": 23.2, "298 K": 24.1, "600 K": 24.7, "1000 K": 24.9}, "isochoric_specific_heat_at_298_K_J_per_g_K": 0.258, "mean_on_site_force_constant_N_per_m": {"Zn": 67, "Sb": 122}, "rms_displacement_along_one_axis_at_298_K_Å": {"Zn": 0.124, "Sb": 0.098}, "rms_displacement_along_one_axis_at_0_K_Å": {"Zn": 0.052, "Sb": 0.039}, "rms_displacement_by_axis_at_298_K_Å": {"Zn": {"a": 0.132, "b": 0.118, "c": 0.121}, "Sb": {"a": 0.094, "b": 0.099, "c": 0.102}}}, "measured": ["Measured: Debye temperature 225 K (orthorhombic, 80 K).", "Measured: Debye temperature 248 K (orthorhombic ZnSb, single crystal, calorimetric, heat capacity).", "Measured: heat capacity 52.4 J/(mol K) (290 to 373 K, mean over 17-100 C).", "Measured: heat capacity 52.4 J/(mol K) (290 to 373 K).", "Measured: heat capacity 52.05 J/(mol K) (298 K).", "Measured: highest zone-centre phonon 195 cm⁻¹ (orthorhombic, single crystal, infrared reflectivity).", "Measured: standard entropy 44.9 J/(K·mol of atoms) (298 K).", "Measured: standard entropy 19.756 cal/(mol K) (298 K).", "Measured: standard entropy 89.7 J/(mol K) (298 K)."], "ground_state": {"method": "r²SCAN", "program": "dft", "energy_above_hull_meV_per_atom": 1, "magnetic_order": "none"}, "notes_on_the_results": {"notes": ["The zone's boundary is listed only where a wave doubles the cell. The softest mode there has 66% of its kinetic energy on Sb and 34% on Zn, and moves the atoms mostly along c.", "The spectrum has no gap wider than 6 cm⁻¹.", "The remaining notes are on the crystal's structure and ground state.", "In r²SCAN, a gap as narrow as this crystal's is often half the real one, or less."]}, "run_times": {"this_property": ["r²SCAN single point, 55 runs: from 18 s (16 atoms, 192 k-points) to 2.4 min (32 atoms, 96 k-points) on 16 vCPUs (AMD EPYC), summing to 75 min.", "r²SCAN DFPT permittivity and Born charges with their ground state (16 atoms, 96 k-points, 8×8×8 k-mesh for the density and further k-points of its own for the field's response): 5.6 min on 16 vCPUs (AMD EPYC).", "phonopy, phonon spectrum and thermal properties from given force constants (16 atoms): 3 s on 4 vCPUs (AMD EPYC).", "phonopy, phonon density of states from given force constants (16 atoms): 2 s on 4 vCPUs (AMD EPYC).", "phonopy, phonon dispersion from given force constants (16 atoms): 2 s on 4 vCPUs (AMD EPYC).", "Together these used 21 vCPU-hours."]}}